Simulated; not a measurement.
{"formula": "Lu2SiO5", "space_group": "P2_1/c", "property": "relaxed structure and formation energy", "method": {"name": "r²SCAN", "program": "dft", "known_error": "On oxides and halides in our tests, it missed measured formation enthalpies by 0.07 eV per atom and volumes by 1% on average. Its competing phases and elements may have used any of our builds. Put on one zero, their energies agreed within 0.13 meV per atom in nine of ten, but about one magnetic run in fifty ended in another state."}, "notes": ["The hull is built from a list of measured and predicted phases of these elements, in the same method. Most of those were relaxed by a learned potential and then loosely by DFT, which in a few left the potential's cell as it was.", "A label such as Lu1 counts that element's sites, in the structure's order.", "The formation energy is relative to hcp Lu (ferromagnetic in r²SCAN, unlike the real metal; the moments lower that metal by about 25 meV per Lu atom), diamond Si and O₂ molecules.", "A real form can lie above another if it is made at high pressure or temperature. DFT can also misrank two forms, as r²SCAN puts rutile above anatase, and hcp Co above bcc.", "The gap in r²SCAN is typically 20 to 30% too narrow, by our tests."], "values": {"formation_energy_eV_per_atom": -3.601, "energy_above_hull_meV_per_atom": 19, "cohesive_energy_eV_per_atom": 7.04, "band_gap_eV": 5.23, "gap_is_direct": false, "least_direct_gap_eV": 5.5, "density_g_per_cm3": 7.83, "volume_Å3_per_atom": 12.14, "magnetic_order": "none", "dimensions_of_bonding": 3, "is_polar": false, "nearest_neighbours_Å": {"Si–O": 1.61, "Lu–O": 2.17}, "neighbours": {"Lu1": "7 O at 2.17 to 2.57 Å", "Lu2": "7 O at 2.20 to 2.41 Å", "Si": "4 O (1 at 1.61, 1 at 1.62 and 2 at 1.66 Å) [SiO₄ tetrahedron, angles 98 to 118°]", "O1": "4 Lu at 2.17 to 2.25 Å", "O2 and O3": "1 Si at 1.66 Å and 3 Lu at 2.22 to 2.57 Å", "O4 and O5": "1 Si at 1.61 to 1.62 Å and 2 Lu at 2.20 to 2.32 Å"}, "shortest_distances_of_other_pairs_Å": {"Lu–Si": 3.04, "Lu–Lu": 3.23, "Si–Si": 3.88}, "lowest_mixture_of_other_formulas": [{"formula": "Lu6Si4O17", "space_group": "P2/c", "share_of_atoms": 0.844, "formation_energy_eV_per_atom": -3.563, "structure_is_by_analogy": true}, {"formula": "Lu2O3", "space_group": "Ia-3", "share_of_atoms": 0.156, "formation_energy_eV_per_atom": -3.86, "structure_is_from": "the Materials Project"}], "energy_above_that_mixture_meV_per_atom": 8}, "measured": ["Measured at an unlisted temperature: a = 8.987 Å, b = 6.706 Å, c = 6.595 Å and β = 104.18° (Müller-Bunz and Schleid, Zeitschrift für anorganische und allgemeine Chemie 625, 613, 1999; COD 1521638). The relaxed volume is 0.8% larger. In the measured cell, the relaxed fractional coordinates put every atom within 0.20 Å of its measured place.", "Measured on Lu2SiO5 (C2/c): density 7.4 g/cm³ (298 K, Ce-activated).", "Measured on Lu2SiO5 (C2/c): density 7.4 g/cm³ (Ce-activated scintillator).", "Measured on Lu2SiO5 (C2/c): optical gap 6.6 eV (8 K).", "Measured: volume 12.04 Å³/atom (diffraction)."], "structure": {"cell": {"a": 9.044, "b": 6.636, "c": 6.609, "beta": 101.55}, "sites": [["Lu", "4e", 0.0328, 0.1187, 0.2296], ["Lu", "4e", 0.3557, 0.141, 0.0082], ["Si", "4e", 0.2978, 0.5966, 0.0002], ["O", "4e", 0.1081, 0.1216, 0.925], ["O", "4e", 0.1152, 0.6455, 0.9769], ["O", "4e", 0.2884, 0.0599, 0.3023], ["O", "4e", 0.3565, 0.0632, 0.6842], ["O", "4e", 0.3993, 0.704, 0.5031]], "relaxed_in": "r²SCAN", "before_relaxation": {"source": "a measured one from the Crystallography Open Database", "space_group": "P2_1/c", "cell": {"a": 8.987, "b": 6.706, "c": 6.595, "beta": 104.18}, "sites": [["Lu", "4e", 0.0282, 0.1238, 0.2305], ["Lu", "4e", 0.3661, 0.1388, 0.0384], ["Si", "4e", 0.3021, 0.5938, 0.0205], ["O", "4e", 0.1026, 0.1229, 0.9286], ["O", "4e", 0.1179, 0.6411, 0.9863], ["O", "4e", 0.2872, 0.0555, 0.3084], ["O", "4e", 0.3639, 0.0728, 0.7023], ["O", "4e", 0.3962, 0.7059, 0.5089]]}}, "notes_on_the_results": {"notes": ["DFT reaches this structure both by itself and after a learned potential has taken the relaxation's first steps. No distortion of lower symmetry was looked for, except any that an order of spins or orbitals brings, so the crystal may be unstable against one.", "Through its 7 O, Lu1 shares edges with 8 Lu and 1 Si, and corners with 1 Lu and 2 Si. Through its 7 O, Lu2 shares edges with 5 Lu and 1 Si, and corners with 1 Lu and 4 Si. Through its 4 O, Si shares edges with 2 Lu, and corners with 6 Lu.", "The crystal lies 19 meV per atom above another structure of this formula, a measured one (COD 2300211) in space group C2/c. That structure has a formation energy of −3.620 eV per atom and 12.8 Å³ per atom, and is listed with 32 atoms in its primitive cell. On its own mesh of k-points, that structure's gap is 5.0 eV in r²SCAN.", "The relaxed crystal is itself among the listed phases, one from the Materials Project, and the Materials Project or the COD lists a sample in its space group.", "No moments survive from a start with parallel spins.", "The band gap is indirect, from the zone-boundary point k = (0, 0.5, 0) to Γ. The least direct gap lies at Γ. Here k is in the reciprocal axes of the conventional cell."]}, "run_times": {"relaxation_and_ground_state": ["The learned potential PET-MAD, first guess at the structure, which DFT may not use (32 atoms): 16 s on 4 vCPUs (Intel Xeon).", "r²SCAN single point, 3 runs (32 atoms): from 9 s (24 k-points, spin-polarised) to 18 s (96 k-points) on 16 vCPUs (AMD EPYC), summing to 40 s.", "r²SCAN relaxation, 2 runs (32 atoms): 14 s (24 k-points, 5 steps) and 14 s (18 k-points, 6 steps) on 16 vCPUs (AMD EPYC).", "r²SCAN single point with band energies, 4 runs (32 atoms, 24 k-points): from 11 s (bands at 26 k-points) to 21 s (bands at 84 k-points) on 16 vCPUs (AMD EPYC), summing to 54 s.", "Together these used 34 vCPU-minutes."]}}